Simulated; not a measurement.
{"formula": "PdSi3P4", "space_group": "I-42m", "property": "infrared spectrum", "method": {"name": "r²SCAN, from the harmonic vibrations at Γ and the Born charges", "program": "dft", "known_error": "In our tests of r²SCAN on 200 measured infrared and Raman lines of 41 crystals, half of the frequencies were within 1.6% and nine in ten within 7%, soft ones worst, but no intensity was compared with a measurement."}, "notes": ["By symmetry, the optical modes are 2A1 + 2B1, seen in Raman spectra alone; 4B2 + 6E, seen in both Raman and infrared spectra; and A2, seen in neither.", "Only a few kinds of bond are examined in naming a mode's motion, so it may also stretch others.", "The lines are at their harmonic, transverse frequencies. Stability away from Γ wasn't calculated. Intensities are areas, averaged over directions and for a mole of the formula as it's written. A relative one has the largest as 100, and is null where symmetry forbids the line. Brackets give the direction of the field that is absorbed. Only the main shares of the kinetic energy are given."], "caution": "The crystal's structure or ground state is in some doubt; see the notes after the results.", "structure": {"cell": {"a": 5.265, "c": 10.539}, "sites": [["Pd", "2a", 0, 0, 0], ["Si", "2b", 0, 0, 0.5], ["Si", "4d", 0, 0.5, 0.25], ["P", "8i", 0.2454, 0.2454, 0.3759]], "relaxed_in": "r²SCAN", "starting_structure": "a calculated one from the Alexandria database"}, "values": {"infrared_active_lines": 10, "strongest_line_cm-1": 493, "its_intensity_km_per_mol": 1330, "total_intensity_km_per_mol": 3156, "highest_polar_longitudinal_frequency_cm-1": 519, "lines": [{"frequency_cm-1": 106, "symmetry": "E (⊥ c)", "relative_intensity": 10, "raman_active": true, "kinetic_energy": "Pd 42%, P 33%, Si 25%"}, {"frequency_cm-1": 144, "symmetry": "B2 (∥ c)", "relative_intensity": 7, "raman_active": true, "kinetic_energy": "Pd 54%, Si 24%, P 22%"}, {"frequency_cm-1": 191, "symmetry": "B1", "relative_intensity": null, "raman_active": true, "kinetic_energy": "Si 62%, P 38%"}, {"frequency_cm-1": 202, "symmetry": "E (⊥ c)", "relative_intensity": 0, "raman_active": true, "kinetic_energy": "Si 51%, P 46%"}, {"frequency_cm-1": 275, "symmetry": "E (⊥ c)", "relative_intensity": 13, "raman_active": true, "kinetic_energy": "P 50%, Si 30%, Pd 20%", "motion": "stretches Pd–P"}, {"frequency_cm-1": 295, "symmetry": "B2 (∥ c)", "relative_intensity": 3, "raman_active": true, "kinetic_energy": "P 59%, Si 30%", "motion": "stretches Pd–P"}, {"frequency_cm-1": 336, "symmetry": "A2", "relative_intensity": null, "raman_active": false, "kinetic_energy": "P 100%"}, {"frequency_cm-1": 374, "symmetry": "A1", "relative_intensity": null, "raman_active": true, "kinetic_energy": "P 100%", "motion": "stretches Pd–P"}, {"frequency_cm-1": 391, "symmetry": "A1", "relative_intensity": null, "raman_active": true, "kinetic_energy": "P 100%"}, {"frequency_cm-1": 410, "symmetry": "E (⊥ c)", "relative_intensity": 5, "raman_active": true, "kinetic_energy": "Si 64%, P 35%", "motion": "stretches Si–P"}, {"frequency_cm-1": 443, "symmetry": "B1", "relative_intensity": null, "raman_active": true, "kinetic_energy": "P 62%, Si 38%", "motion": "stretches Si–P"}, {"frequency_cm-1": 445, "symmetry": "E (⊥ c)", "relative_intensity": 27, "raman_active": true, "kinetic_energy": "P 50%, Si 49%", "motion": "stretches Si–P"}, {"frequency_cm-1": 466, "symmetry": "B2 (∥ c)", "relative_intensity": 0, "raman_active": true, "kinetic_energy": "Si 73%, P 26%", "motion": "stretches Si–P"}, {"frequency_cm-1": 493, "symmetry": "E (⊥ c)", "relative_intensity": 100, "raman_active": true, "kinetic_energy": "Si 53%, P 46%", "motion": "stretches Si–P"}, {"frequency_cm-1": 500, "symmetry": "B2 (∥ c)", "relative_intensity": 70, "raman_active": true, "kinetic_energy": "P 54%, Si 46%", "motion": "stretches Si–P"}]}, "ground_state": {"method": "r²SCAN", "program": "dft", "energy_above_hull_meV_per_atom": 39, "magnetic_order": "none"}, "notes_on_the_results": {"notes": ["The Born charges, as means over directions and each element's atoms, are −2.79 for Pd, 2.51 for Si and −1.19 for P. A line's dipole needn't follow from the mean Born charges, since their principal values run from −2.21 to 0.26 for P.", "The remaining notes are on the crystal's structure and ground state.", "In r²SCAN, a gap as narrow as this crystal's is often half the real one, or less."]}, "run_times": {"this_property": ["r²SCAN DFPT Γ-point phonons, permittivity and Born charges with their ground state (8 atoms, 147 k-points, further k-points of its own for the field's response): 41 s on 16 vCPUs (Intel Xeon)."]}}